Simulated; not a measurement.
{"material": "Ni(111) on BaSO₄(001) (baryte structure)", "family": "metal films on oxides and halides", "design": {"metal": "Ni(111)", "substrate": "BaSO4(001)"}, "interface": "Ni(111) on BaSO₄(001) (baryte structure)", "metal_structure": "fcc", "model": "A clean film on a clean face, at 0 K. It is strained to a common cell with at least six of its atoms to a layer, and never to a smaller one or a multiple of that, even where the two lattices match, so it usually meets the face at many different sites. The work of adhesion is the work to part them, or twice the metal's surface energy if that is less. The contact angle follows from it by the Young–Dupré equation.", "method": "r²SCAN+rVV10 with PAW at 450 eV, in the DFT code. The learned potential PET-MAD searched for the face's reconstruction and the film's placing, and DFT relaxed the lowest that it found, with the ceramic's lower half held and the film's outer layers rigid. There is no dipole correction. Each material's crystal and surface energy, and an insulator's band edges, were calculated once beforehand, and aren't among this design's timed runs.", "check_against_measurements": {"summary": "The work of adhesion was compared with published wetting, mostly read at second hand (Harding 1970, Ogino 1973, Li 1992, Gladkikh 2015, and others). Nearly all is of liquid drops, whose works were divided by 0.78, the median ratio of the liquids' measured tensions to the calculated surface energies. On 46 pairs, changes were 0.73 J/m² off, against 0.84 for predicting none, but changes of substrate alone were no better than predicting none, and Fe, Co and Ni on silica came out about 1 J/m² too low. So the least change is supported only for a change of metal. A single contact angle, fitted to all pairs, does better, at 0.60. Pairs that reacted in the laboratory were left out, though some are allowed here, such as Ti on MgO. The angle was not scored, and the height and the barrier are unchecked. Three pairs that were found later, on Y₂O₃ and BaTiO₃, were missed by 0.4 to 0.6 J/m², and leave those figures nearly as they are. Only 16 of the listed crystals were compared, so the rest are unchecked, as are films of Sb, Bi and compounds.", "properties": {"work of adhesion": {"bar": "missed, with an error in a change of 0.73 J/m² where at most 0.45 was allowed, and 73% of signs right where 80% were needed", "least_change_taken_as_resolved": "0.8 J/m²"}}, "failed": {"a work of adhesion's change between two substrates": "an error in a change of 0.68 J/m², against a bar of 0.45 and 0.60 for predicting no change"}}, "warnings": ["The pair was screened for reactions by a potential with no spin, which can miss this metal's."], "work_of_adhesion_J_per_m2": 0.57, "work_to_part_J_per_m2": 0.57, "work_to_part_before_sides_relax_J_per_m2": 0.66, "work_to_part_by_PET_MAD_J_per_m2": 0.36, "given_back_as_sides_relax_J_per_m2": {"film": 0.05, "ceramic": 0.04}, "contact_angle_degrees": 140, "metal_surface_energy_J_per_m2": 2.47, "ceramic_surface_energy_mean_of_both_faces_J_per_m2": 0.53, "first_layer_above_highest_ceramic_atom_angstrom": 2.15, "first_layer_to_nearest_ceramic_atom": {"Ni–O": {"least_angstrom": 2.08, "mean_angstrom": 3.01, "film_atoms": 19, "film_atoms_near_the_least": 4, "near_means_within_angstrom": 0.35}, "Ni–Ba": {"least_angstrom": 3.15, "mean_angstrom": 4.02, "film_atoms": 19, "film_atoms_near_the_least": 3, "near_means_within_angstrom": 0.35}, "Ni–S": {"least_angstrom": 3.14, "mean_angstrom": 3.99, "film_atoms": 19, "film_atoms_near_the_least": 4, "near_means_within_angstrom": 0.35}}, "in_the_top_angstrom_of_a_cell_of_the_bare_face": "3 O, 1 Ba and 1 S", "area_angstrom2": 95.7, "film_principal_strains": [0.0123, -0.0438], "angle_as_laid_between_film_shortest_in_plane_bond_and_face_shortest_repeat_degrees": 22.2, "k_mesh": [3, 3, 1], "electron_barrier_with_HSE06_edges_eV": 3.99, "ceramic_HSE06_gap_on_its_mesh_eV": 8.26, "barrier_range_over_the_middle_atoms_eV": 0.18, "barrier_definition": "The bulk's HSE06 conduction edge, lined up on the electrostatic potential at the slab's middle atoms, less the slab's r²SCAN+rVV10 Fermi level. The range is the span of those atoms' line-ups. That span is between single sites of a thin, relaxed slab, and isn't the mean's error. In 173 test designs the innermost atoms alone moved the mean by at most about 0.25 eV.", "bulk_HSE06_and_r2SCAN_edges_seconds_on_16_CPUs": 94, "crystals": ["BaSO₄ is indexed in Pnma, with a = 8.848 Å, b = 5.408 Å, c = 7.126 Å, as DFT relaxed it. It started from the Crystallography Open Database's entry 8107510, which PET-MAD relaxed first."], "structure_relaxed_by_PET_MAD": {"cell_angstrom": [[-8.848, 5.408, 0.0], [-8.848, -5.408, 0.0], [0.0, 0.0, 32.742]], "elements": ["O", "O", "O", "O", "Ba", "Ba", "O", "O", "O", "O", "S", "S", "S", "S", "O", "O", "O", "O", "Ba", "Ba", "O", "O", "O", "O", "O", "O", "O", "O", "Ba", "Ba", "O", "O", "O", "O", "S", "S", "S", "S", "O", "O", "O", "O", "Ba", "Ba", "O", "O", "O", "O", "O", "O", "O", "O", "Ba", "Ba", "O", "O", "O", "O", "S", "S", "S", "S", "O", "O", "O", "O", "Ba", "Ba", "O", "O", "O", "O", "O", "O", "O", "O", "Ba", "Ba", "O", "O", "O", "O", "S", "S", "S", "S", "O", "O", "O", "O", "Ba", "Ba", "O", "O", "O", "O", "Ni", "Ni", "Ni", "Ni", "Ni", "Ni", "Ni", "Ni", "Ni", "Ni", "Ni", "Ni", "Ni", "Ni", "Ni", "Ni", "Ni", "Ni", "Ni", "Ni", "Ni", "Ni", "Ni", "Ni", "Ni", "Ni", "Ni", "Ni", "Ni", "Ni", "Ni", "Ni", "Ni", "Ni", "Ni", "Ni", "Ni", "Ni", "Ni", "Ni", "Ni", "Ni", "Ni", "Ni", "Ni", "Ni", "Ni", "Ni", "Ni", "Ni", "Ni", "Ni", "Ni", "Ni", "Ni", "Ni", "Ni", "Ni", "Ni", "Ni", "Ni", "Ni", "Ni", "Ni", "Ni", "Ni", "Ni", "Ni", "Ni", "Ni", "Ni", "Ni", "Ni", "Ni", "Ni", "Ni"], "positions_angstrom": [[-7.122, 1.111, 5.5], [-7.122, -4.297, 5.5], [-9.556, -4.53, 5.826], [-9.556, 0.878, 5.826], [-14.875, -1.533, 6.414], [-6.027, -1.533, 6.414], [-3.839, 0.068, 6.521], [-12.686, 0.068, 6.521], [-12.533, -2.902, 6.386], [-12.533, 2.506, 6.386], [-8.257, 1.113, 6.445], [-8.257, -4.295, 6.445], [-3.863, 1.338, 7.285], [-12.711, 1.338, 7.285], [-8.02, 0.027, 7.463], [-16.868, 0.027, 7.463], [-8.248, 2.423, 7.187], [-8.248, -2.985, 7.187], [-10.506, -1.332, 7.543], [-10.506, 4.076, 7.543], [-5.173, 1.474, 7.966], [-14.021, 1.474, 7.966], [-2.744, 1.321, 8.265], [-11.592, 1.321, 8.265], [-14.942, -1.347, 9.077], [-6.094, -1.347, 9.077], [-12.517, -1.388, 9.445], [-3.669, -1.388, 9.445], [-7.23, 1.331, 9.808], [-7.23, -4.077, 9.808], [-9.586, -0.136, 10.01], [-0.738, -0.136, 10.01], [-9.555, -2.539, 10.0], [-9.555, 2.868, 10.0], [-13.844, -1.364, 10.074], [-4.996, -1.364, 10.074], [-9.422, -1.339, 10.877], [-9.422, 4.069, 10.877], [-13.977, -0.153, 10.929], [-5.129, -0.153, 10.929], [-5.162, 2.846, 10.94], [-5.162, -2.562, 10.94], [-2.798, 1.37, 11.076], [-11.646, 1.37, 11.076], [-8.092, 4.083, 11.498], [-8.092, -1.325, 11.498], [-10.514, -1.352, 11.875], [-10.514, 4.056, 11.875], [-7.213, 1.378, 12.655], [-7.234, -4.033, 12.731], [-9.659, -4.055, 13.114], [-9.638, 1.348, 13.047], [-14.94, -1.36, 13.38], [-6.084, -1.336, 13.389], [-3.71, 0.163, 13.637], [-12.624, 0.158, 13.6], [-12.557, -2.831, 13.642], [-12.599, 2.571, 13.608], [-8.3, 1.361, 13.655], [-8.326, -4.047, 13.726], [-3.852, 1.368, 14.498], [-12.707, 1.363, 14.467], [-8.136, 0.155, 14.522], [-17.015, 0.153, 14.6], [-8.162, 2.562, 14.536], [-8.187, -2.848, 14.615], [-10.503, -1.299, 14.625], [-10.502, 4.049, 14.662], [-5.179, 1.368, 15.129], [-13.983, 1.374, 15.198], [-2.757, 1.365, 15.508], [-11.547, 1.344, 15.399], [-14.934, -1.351, 16.31], [-6.123, -1.32, 16.31], [-12.504, -1.313, 16.752], [-3.689, -1.467, 16.645], [-7.145, 1.36, 16.959], [-7.163, -4.059, 16.974], [-9.528, -0.214, 17.076], [-0.626, -0.149, 17.549], [-9.255, -2.487, 17.884], [-9.523, 2.866, 17.234], [-13.866, -1.345, 17.344], [-5.013, -1.343, 17.302], [-9.303, -1.061, 18.27], [-9.463, 3.949, 18.243], [-14.046, -0.131, 18.185], [-5.053, -0.087, 18.088], [-5.148, 2.834, 18.166], [-5.215, -2.522, 18.189], [-2.84, 1.431, 18.238], [-11.817, 1.387, 18.082], [-8.236, 3.793, 19.059], [-8.051, -0.621, 18.93], [-10.48, -0.845, 19.182], [-10.696, 3.852, 19.097], [-20.955, 0.155, 21.302], [-23.256, -0.149, 21.246], [-25.586, -0.458, 21.067], [-15.345, 2.957, 21.257], [-17.676, 2.651, 21.271], [-20.018, 2.391, 21.306], [-22.34, 2.13, 21.265], [-24.652, 1.82, 21.259], [-26.996, 1.544, 21.265], [-29.336, 1.28, 21.307], [-19.108, 4.671, 21.153], [-21.428, 4.4, 21.297], [-23.715, 4.124, 21.274], [-26.029, 3.837, 21.104], [-19.555, -1.838, 21.112], [-21.888, -2.146, 21.268], [-22.797, 6.394, 21.26], [-16.27, 0.716, 21.25], [-18.615, 0.449, 21.277], [-19.667, -0.517, 23.233], [-22.006, -0.789, 23.261], [-24.336, -1.07, 23.224], [-14.077, 2.344, 23.254], [-16.409, 2.056, 23.253], [-18.733, 1.77, 23.269], [-21.069, 1.492, 23.271], [-23.399, 1.201, 23.249], [-25.722, 0.899, 23.215], [-28.046, 0.624, 23.232], [-17.805, 4.063, 23.19], [-20.127, 3.779, 23.249], [-22.468, 3.479, 23.266], [-24.805, 3.193, 23.222], [-27.117, 2.92, 23.19], [-20.584, -2.759, 23.23], [-21.534, 5.765, 23.268], [-23.862, 5.472, 23.253], [-17.337, -0.243, 23.214], [-18.402, -1.13, 25.24], [-20.731, -1.415, 25.24], [-23.059, -1.699, 25.24], [-12.814, 1.716, 25.24], [-15.143, 1.432, 25.24], [-17.471, 1.147, 25.24], [-19.8, 0.862, 25.24], [-22.128, 0.578, 25.24], [-24.456, 0.293, 25.24], [-26.785, 0.008, 25.24], [-16.54, 3.424, 25.24], [-18.868, 3.139, 25.24], [-21.196, 2.855, 25.24], [-23.525, 2.57, 25.24], [-25.853, 2.286, 25.24], [-28.182, 2.001, 25.24], [-20.265, 5.132, 25.24], [-22.594, 4.847, 25.24], [-24.922, 4.562, 25.24], [-20.886, 0.008, 27.242], [-23.214, -0.276, 27.242], [-25.543, -0.561, 27.242], [-15.298, 2.855, 27.242], [-17.626, 2.57, 27.242], [-19.955, 2.286, 27.242], [-22.283, 2.001, 27.242], [-24.611, 1.716, 27.242], [-26.94, 1.432, 27.242], [-29.268, 1.147, 27.242], [-19.023, 4.562, 27.242], [-21.352, 4.278, 27.242], [-23.68, 3.993, 27.242], [-26.008, 3.709, 27.242], [-19.489, -1.984, 27.242], [-21.817, -2.268, 27.242], [-22.749, 6.27, 27.242], [-16.229, 0.578, 27.242], [-18.558, 0.293, 27.242]]}, "structure_relaxed_by_DFT": {"cell_angstrom": [[-8.848, 5.408, 0.0], [-8.848, -5.408, 0.0], [0.0, 0.0, 32.742]], "elements": ["O", "O", "O", "O", "Ba", "Ba", "O", "O", "O", "O", "S", "S", "S", "S", "O", "O", "O", "O", "Ba", "Ba", "O", "O", "O", "O", "O", "O", "O", "O", "Ba", "Ba", "O", "O", "O", "O", "S", "S", "S", "S", "O", "O", "O", "O", "Ba", "Ba", "O", "O", "O", "O", "O", "O", "O", "O", "Ba", "Ba", "O", "O", "O", "O", "S", "S", "S", "S", "O", "O", "O", "O", "Ba", "Ba", "O", "O", "O", "O", "O", "O", "O", "O", "Ba", "Ba", "O", "O", "O", "O", "S", "S", "S", "S", "O", "O", "O", "O", "Ba", "Ba", "O", "O", "O", "O", "Ni", "Ni", "Ni", "Ni", "Ni", "Ni", "Ni", "Ni", "Ni", "Ni", "Ni", "Ni", "Ni", "Ni", "Ni", "Ni", "Ni", "Ni", "Ni", "Ni", "Ni", "Ni", "Ni", "Ni", "Ni", "Ni", "Ni", "Ni", "Ni", "Ni", "Ni", "Ni", "Ni", "Ni", "Ni", "Ni", "Ni", "Ni", "Ni", "Ni", "Ni", "Ni", "Ni", "Ni", "Ni", "Ni", "Ni", "Ni", "Ni", "Ni", "Ni", "Ni", "Ni", "Ni", "Ni", "Ni", "Ni", "Ni", "Ni", "Ni", "Ni", "Ni", "Ni", "Ni", "Ni", "Ni", "Ni", "Ni", "Ni", "Ni", "Ni", "Ni", "Ni", "Ni", "Ni", "Ni"], "positions_angstrom": [[-7.122, 1.111, 5.5], [-7.122, -4.297, 5.5], [-9.556, -4.53, 5.826], [-9.556, 0.878, 5.826], [-14.875, -1.533, 6.414], [-6.027, -1.533, 6.414], [-3.839, 0.068, 6.521], [-12.686, 0.068, 6.521], [-12.533, -2.902, 6.386], [-12.533, 2.506, 6.386], [-8.257, 1.113, 6.445], [-8.257, -4.295, 6.445], [-3.863, 1.338, 7.285], [-12.711, 1.338, 7.285], [-8.02, 0.027, 7.463], [-16.868, 0.027, 7.463], [-8.248, 2.423, 7.187], [-8.248, -2.985, 7.187], [-10.506, -1.332, 7.543], [-10.506, 4.076, 7.543], [-5.173, 1.474, 7.966], [-14.021, 1.474, 7.966], [-2.744, 1.321, 8.265], [-11.592, 1.321, 8.265], [-14.942, -1.347, 9.077], [-6.094, -1.347, 9.077], [-12.517, -1.388, 9.445], [-3.669, -1.388, 9.445], [-7.23, 1.331, 9.808], [-7.23, -4.077, 9.808], [-9.586, -0.136, 10.01], [-0.738, -0.136, 10.01], [-9.555, -2.539, 10.0], [-9.555, 2.868, 10.0], [-13.844, -1.364, 10.074], [-4.996, -1.364, 10.074], [-9.422, -1.339, 10.877], [-9.422, 4.069, 10.877], [-13.977, -0.153, 10.929], [-5.129, -0.153, 10.929], [-5.162, 2.846, 10.94], [-5.162, -2.562, 10.94], [-2.798, 1.37, 11.076], [-11.646, 1.37, 11.076], [-8.092, 4.083, 11.498], [-8.092, -1.325, 11.498], [-10.514, -1.352, 11.875], [-10.514, 4.056, 11.875], [-7.16, 1.378, 12.617], [-7.175, -4.036, 12.656], [-9.601, -4.064, 12.996], [-9.588, 1.347, 12.956], [-14.91, -1.346, 13.395], [-6.055, -1.333, 13.406], [-3.709, 0.188, 13.565], [-12.588, 0.175, 13.545], [-12.536, -2.812, 13.559], [-12.563, 2.584, 13.529], [-8.268, 1.368, 13.6], [-8.281, -4.043, 13.638], [-3.832, 1.396, 14.427], [-12.685, 1.387, 14.404], [-8.116, 0.17, 14.474], [-16.979, 0.171, 14.522], [-8.146, 2.574, 14.468], [-8.159, -2.834, 14.508], [-10.472, -1.294, 14.644], [-10.48, 4.088, 14.645], [-5.146, 1.411, 15.08], [-13.978, 1.407, 15.102], [-2.714, 1.39, 15.405], [-11.539, 1.378, 15.343], [-14.975, -1.315, 16.202], [-6.168, -1.29, 16.216], [-12.534, -1.302, 16.537], [-3.726, -1.394, 16.444], [-7.167, 1.403, 16.976], [-7.174, -4.019, 16.973], [-9.566, -0.039, 17.013], [-0.685, -0.109, 17.284], [-9.38, -2.417, 17.374], [-9.564, 2.896, 17.074], [-13.864, -1.308, 17.192], [-5.016, -1.302, 17.162], [-9.369, -1.09, 18.046], [-9.501, 4.021, 18.044], [-13.999, -0.087, 18.022], [-5.05, -0.054, 17.958], [-5.13, 2.884, 18.029], [-5.164, -2.488, 18.043], [-2.834, 1.484, 18.132], [-11.775, 1.416, 18.047], [-8.261, 3.914, 18.835], [-8.098, -0.84, 18.752], [-10.54, -1.03, 18.971], [-10.724, 3.956, 18.9], [-21.016, 0.088, 21.191], [-23.322, -0.209, 21.114], [-25.656, -0.522, 20.957], [-15.412, 2.896, 21.123], [-17.742, 2.592, 21.155], [-20.078, 2.329, 21.208], [-22.404, 2.068, 21.155], [-24.722, 1.768, 21.139], [-27.059, 1.488, 21.139], [-29.392, 1.22, 21.194], [-19.167, 4.605, 21.025], [-21.487, 4.34, 21.174], [-23.782, 4.057, 21.141], [-26.098, 3.778, 20.986], [-19.612, -1.896, 20.991], [-21.949, -2.205, 21.144], [-22.861, 6.328, 21.138], [-16.334, 0.652, 21.14], [-18.673, 0.384, 21.173], [-19.737, -0.554, 23.128], [-22.072, -0.83, 23.146], [-24.406, -1.108, 23.088], [-14.153, 2.302, 23.137], [-16.483, 2.021, 23.142], [-18.81, 1.734, 23.168], [-21.143, 1.449, 23.166], [-23.474, 1.159, 23.136], [-25.801, 0.86, 23.092], [-28.119, 0.583, 23.12], [-17.88, 4.016, 23.085], [-20.203, 3.734, 23.14], [-22.539, 3.44, 23.15], [-24.874, 3.155, 23.11], [-27.191, 2.877, 23.076], [-20.662, -2.804, 23.118], [-21.602, 5.72, 23.154], [-23.936, 5.434, 23.134], [-17.414, -0.275, 23.112], [-18.483, -1.156, 25.143], [-20.811, -1.441, 25.143], [-23.14, -1.726, 25.143], [-12.895, 1.69, 25.143], [-15.223, 1.405, 25.143], [-17.551, 1.121, 25.143], [-19.88, 0.836, 25.143], [-22.208, 0.551, 25.143], [-24.536, 0.267, 25.143], [-26.865, -0.018, 25.143], [-16.62, 3.398, 25.143], [-18.948, 3.113, 25.143], [-21.277, 2.828, 25.143], [-23.605, 2.544, 25.143], [-25.934, 2.259, 25.143], [-28.262, 1.975, 25.143], [-20.346, 5.106, 25.143], [-22.674, 4.821, 25.143], [-25.002, 4.536, 25.143], [-20.966, -0.018, 27.145], [-23.295, -0.302, 27.145], [-25.623, -0.587, 27.145], [-15.378, 2.828, 27.145], [-17.707, 2.544, 27.145], [-20.035, 2.259, 27.145], [-22.363, 1.975, 27.145], [-24.692, 1.69, 27.145], [-27.02, 1.405, 27.145], [-29.348, 1.121, 27.145], [-19.104, 4.536, 27.145], [-21.432, 4.252, 27.145], [-23.76, 3.967, 27.145], [-26.089, 3.682, 27.145], [-19.569, -2.01, 27.145], [-21.898, -2.295, 27.145], [-22.829, 6.244, 27.145], [-16.31, 0.552, 27.145], [-18.638, 0.267, 27.145]]}, "run_times": ["search of a film's placings with PET-MAD (172 atoms): 242 s on 16 vCPUs (AMD EPYC).", "r²SCAN+rVV10 relaxation of a slab (172 atoms): 2,321 s on 60 vCPUs (Intel Xeon).", "r²SCAN+rVV10 relaxation of a slab, 4 runs (76 to 96 atoms): 61 to 723 s each on 16 vCPUs (AMD EPYC).", "r²SCAN+rVV10 levels of a slab (172 atoms): 245 s on 60 vCPUs (Intel Xeon)."]}